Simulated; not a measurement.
{"formula": "MgAl2C2", "space_group": "P-3m1", "property": "refractive index and optical absorption", "method": {"name": "r²SCAN by independent particles, moved to HSE06's gap, without excitons, local fields, phonons or spin–orbit coupling", "program": "dft", "known_error": "In our tests on 54 crystals with direct gaps over 1.2 eV, it missed the refractive index measured below the gap by 3% on average, while Abbe numbers were about a quarter too high, and absorption near the edge was often only half the measured."}, "notes": ["The onsets share the error of HSE06's gap. In our tests on 150 semiconductors to which it gave 1 to 4 eV, HSE06 missed the measured gap by 0.3 eV on average, and was up to about 1 eV too narrow in ionic ones.", "Coordinates of k are in the reciprocal axes of the conventional cell.", "The remaining notes are on the crystal's structure and ground state.", "The gap in r²SCAN is typically 20 to 30% too narrow, by our tests."], "caution": "Some of these results are doubtful; see the notes after them.", "structure": {"cell": {"a": 3.373, "c": 5.784}, "sites": [["Mg", "1a", 0, 0, 0], ["Al", "2d", "1/3", "2/3", 0.3505], ["C", "2d", "1/3", "2/3", 0.7296]], "relaxed_in": "r²SCAN", "starting_structure": "a measured one from the Crystallography Open Database"}, "values": {"refractive_index_at_long_wavelengths": 2.63, "electronic_permittivity": 6.91, "refractive_index_at_589_nm": 2.76, "refractive_index_at_589_nm_by_polarisation": {"across c": 2.68, "along c": 2.93}, "birefringence_at_long_wavelengths": 0.196, "birefringence_at_589_nm": 0.251, "abbe_number": null, "onset_of_direct_absorption_at_1_per_μm_eV": 3.84, "onset_above_band_gap_eV": 1.34, "onset_of_direct_absorption_at_10_per_μm_eV": 3.93, "direct_absorption_at_589_nm_per_μm": 0, "efficiency_of_an_ideal_solar_cell_0.5_μm_thick_by_direct_absorption_percent": 0.1}, "ground_state": {"method": "r²SCAN", "program": "dft", "energy_above_hull_meV_per_atom": 0, "magnetic_order": "none"}, "notes_on_the_results": {"notes": ["Every transition is moved up by 0.44 eV, which makes the least direct gap 3.84 eV, as in HSE06. The band gap in HSE06 is 2.49 eV, and without phonons nothing is absorbed between the two.", "The transition across r²SCAN's least direct gap, at a point near k = (0.02, 0.4, 0.31), is allowed: its Kane energy 2|p|²/m is 3.2 eV, as a mean over polarisations (0.77 across c and 8.2 along c).", "The polarisations' onsets lie close together: their spread, from where one reaches 1 per μm to where all do, is 0.01 eV.", "Up to 11 eV, the mean ε₂, smoothed, has peaks of 15 at 6.1 eV and 14 at 7.3 eV.", "The mean index rises by 0.1050 from 656 to 486 nm, for an Abbe number of 16.8, which doesn't count, since the crystal absorbs at or near those wavelengths.", "Sunlight (AM1.5G) offers 6.3 mA/cm² above the band gap of 2.49 eV, of which a film 500 nm thick on a mirror, with no reflection at its front, absorbs 0.1. With only the radiative loss of a perfect absorber with that gap, a film's efficiency would be 0.1%. That counts only direct absorption. With so indirect a gap a real film also absorbs with a phonon's help, as silicon does, and could be far more efficient."]}, "run_times": {"this_property": ["HSE06 single point with band energies (5 atoms, 196 k-points, bands at 3 k-points): 10 s on 16 vCPUs (AMD EPYC).", "r²SCAN single point with independent-particle optics, 2 runs (5 atoms, 375 k-points): 7 s (1 k-point for the optics, 9 empty bands) and 31 s (14 empty bands) on 4 vCPUs (Intel Xeon).", "Together these used 5.2 vCPU-minutes."]}}